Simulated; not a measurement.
{"formula": "Ba6RhPt2", "space_group": "Pnnm", "property": "electric field gradients and quadrupole couplings", "method": {"name": "r²SCAN", "program": "dft", "known_error": "These runs use's own PAW data, which differ from the ground state's."}, "notes": ["The gradients are for atoms at rest. Vzz is the tensor's principal value of largest size. A coupling is the size of eQVzz/h, for the isotope's tabulated quadrupole moment Q (Stone, IAEA, INDC(NDS)-0833, 2021). A site's number counts its element's sites in the structure's order.", "Spin–orbit coupling is left out, which can move the gradients at and beside Pt. In our tests it moved some heavy elements' by next to nothing, and Bi's in Bi₂Se₃ by over half.", "We haven't compared a gradient at Pt with measurement, so the known error doesn't cover it."], "caution": "Some of these results are doubtful; see the notes after them.", "values": {"sites": {"Ba1": {"Vzz_1e21_V_per_m2": -1.05, "asymmetry": 0.87, "isotope": "137Ba", "quadrupole_coupling_size_MHz": 5.98, "highest_NQR_line_MHz": 3.34}, "Ba2": {"Vzz_1e21_V_per_m2": -6.08, "asymmetry": 0.97, "isotope": "137Ba", "quadrupole_coupling_size_MHz": 34.7, "highest_NQR_line_MHz": 19.9}, "Rh": {"Vzz_1e21_V_per_m2": 1.99, "asymmetry": 0.04}, "Pt": {"Vzz_1e21_V_per_m2": -2.5, "asymmetry": 0.6, "Vzz_axis": "at 40° to its shortest bond (to Ba)"}}}, "structure": {"cell": {"a": 7.475, "b": 7.839, "c": 13.291}, "sites": [["Ba", "4g", 0.212, 0.3268, 0], ["Ba", "8h", 0.2365, 0.833, 0.1643], ["Rh", "2a", 0, 0, 0], ["Pt", "4f", 0, 0.5, 0.1788]], "relaxed_in": "r²SCAN", "starting_structure": "a calculated one from the Alexandria database"}, "ground_state": {"method": "r²SCAN", "program": "dft", "energy_above_hull_meV_per_atom": 15, "magnetic_order": "none"}, "notes_on_the_results": {"notes": ["By Löwdin's projections in the DFT code, Pt's d orbitals hold 9.23 electrons, and dxy + dx²−y² − (dxz + dyz)/2 − dz² is 0.00, with z along the axis of Vzz. These counts move charge from anions to cations, so they compare only between sites with like neighbours, and to about 0.03 electron. A positive imbalance makes Vzz more positive, but uneven p orbitals, which aren't counted, often outweigh it.", "The gradient at Pt is what is left of large parts that cancel.", "At Ba1, Ba2 and Rh, a coarser mesh of k-points may change the gradient by up to a quarter, or by 0.04 × 10²¹ V/m² where it is small.", "Where the asymmetry is near 1, Vzz's sign and axis say little."]}, "run_times": {"this_property": ["r²SCAN single point with electric field gradients (18 atoms, 240 k-points): 4.8 min on 4 vCPUs (Intel Xeon).", "r²SCAN single point with electric field gradients on a coarser k-mesh as a check (18 atoms, 120 k-points): 2.4 min on 4 vCPUs (Intel Xeon).", "r²SCAN single point (18 atoms, 120 k-points): 38 s on 16 vCPUs (AMD EPYC).", "Together these used 39 vCPU-minutes."]}}